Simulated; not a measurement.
{"formula": "BaSrZnSe3", "space_group": "Pnma", "property": "Bader charges", "method": {"name": "r²SCAN+rVV10, with Bader's analysis of the density", "program": "our DFT code", "known_error": "In our tests on over 100 crystals, our DFT code's and VASP's mean charges of an element differed by 0.01 e in the median, and by about 0.3 e at most, in perchlorates, where our DFT code's match a calculation with all the electrons."}, "notes": ["Sites are numbered by element in the order of the structure's list, and are given only where an element's atoms differ by 0.05 e or more.", "A Bader charge is not an oxidation state: in a salt it's usually smaller, and in an alloy it also counts how the atoms share the space.", "Our own script averages the atoms' charges, and gives any maximum of the density on a bond between two like atoms of a non-metal or metalloid to those atoms.", "The remaining notes are on the crystal's structure and ground state.", "The gap in r²SCAN+rVV10 is typically 20 to 30% too narrow, by our tests."], "values": {"mean_charges_e": {"Ba": 1.44, "Sr": 1.52, "Zn": 0.74, "Se": -1.23}, "charges_of_unlike_sites_e": {"Se1": -1.27, "Se2": -1.24, "Se3": -1.19}, "mean_basin_volumes_Å3": {"Ba": 26.6, "Sr": 19.8, "Zn": 14.4, "Se": 35.9}}, "structure": {"cell": {"a": 9.254, "b": 4.341, "c": 16.772}, "sites": [["Ba", "4c", 0.0755, 0.25, 0.2057], ["Sr", "4c", 0.2717, 0.25, 0.9566], ["Zn", "4c", 0.1379, 0.25, 0.6337], ["Se", "4c", 0.1886, 0.25, 0.7776], ["Se", "4c", 0.364, 0.25, 0.5594], ["Se", "4c", 0.4962, 0.25, 0.1006]], "relaxed_in": "r²SCAN+rVV10", "starting_structure": "a calculated one from the Open Quantum Materials Database"}, "ground_state": {"method": "r²SCAN+rVV10", "program": "our DFT code", "energy_above_hull_meV_per_atom": 27, "magnetic_order": "none"}, "run_times": {"this_property": ["Our DFT code, r²SCAN+rVV10 single point with Bader charges (24 atoms, 72 k-points): 43 s on 16 vCPUs (Intel Xeon)."]}}